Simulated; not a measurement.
{"formula": "Rb4BaSi3O9", "space_group": "Ama2", "property": "refractive index and optical absorption", "method": {"name": "r²SCAN by independent particles, moved to HSE06's gap, without excitons, local fields, phonons or spin–orbit coupling", "program": "dft", "known_error": "In our tests on 54 crystals with direct gaps over 1.2 eV, it missed the refractive index measured below the gap by 3% on average, while Abbe numbers were about a quarter too high, and absorption near the edge was often only half the measured."}, "notes": ["The remaining notes are on the crystal's structure and ground state.", "The gap in r²SCAN is typically 20 to 30% too narrow, by our tests."], "structure": {"cell": {"a": 11.393, "b": 8.211, "c": 12.371}, "sites": [["Rb", "4a", 0, 0, 0], ["Rb", "4a", 0, 0, 0.459], ["Rb", "4b", 0.25, 0.0535, 0.6622], ["Rb", "4b", 0.25, 0.2293, 0.9504], ["Ba", "4b", 0.25, 0.4986, 0.7125], ["Si", "4b", 0.25, 0.272, 0.4111], ["Si", "8c", 0.0325, 0.307, 0.2381], ["O", "4a", 0, 0, 0.709], ["O", "4b", 0.25, 0.0783, 0.4295], ["O", "4b", 0.25, 0.3828, 0.5175], ["O", "8c", 0.0829, 0.2829, 0.7821], ["O", "8c", 0.0966, 0.232, 0.1339], ["O", "8c", 0.1331, 0.3215, 0.3369]], "relaxed_in": "r²SCAN", "starting_structure": "a guess, made by putting other elements into another crystal's structure, and relaxing or resizing it with learned potentials"}, "values": {"refractive_index_at_long_wavelengths": 1.62, "electronic_permittivity": 2.62, "refractive_index_at_589_nm": 1.63, "refractive_index_at_589_nm_by_polarisation": {"along a": 1.63, "along b": 1.63, "along c": 1.64}, "birefringence_at_long_wavelengths": 0.004, "birefringence_at_589_nm": 0.004, "abbe_number": 65, "onset_of_direct_absorption_at_1_per_μm_eV": 6.63, "onset_above_band_gap_eV": 0.75, "onset_of_direct_absorption_at_10_per_μm_eV": 7.53, "direct_absorption_at_589_nm_per_μm": 0, "efficiency_of_an_ideal_solar_cell_0.5_μm_thick_by_direct_absorption_percent": 0.0}, "ground_state": {"method": "r²SCAN", "program": "dft", "energy_above_hull_meV_per_atom": 0, "magnetic_order": "none"}, "notes_on_the_results": {"notes": ["Every transition is moved up by 1.00 eV, which makes the least direct gap 5.89 eV, as in HSE06. That is also its band gap, to within 0.02 eV.", "The transition across r²SCAN's least direct gap, at Γ, is weak: its Kane energy 2|p|²/m is 0.13 eV, as a mean over polarisations (0.39 along a, 0.00 along b and 0.00 along c). The first transition at that point whose mean Kane energy is 1 eV or more lies 1.50 eV higher.", "Direct absorption that is under 1 per μm, but can still matter in a thick piece, begins at the least direct gap of 5.89 eV.", "Some polarisation reaches 1 per μm at 6.54 eV, and at 6.71 eV all of them do, a spread of 0.16 eV. By axis, it is first reached at 6.71 eV along a, 6.63 eV along b and 6.54 eV along c.", "Up to 13 eV, the mean ε₂, smoothed by 0.1 eV, has a peak of 2.7 at 10.1 eV.", "The onsets share the error of HSE06's gap. In our tests on crystals other than halides to which it gave 4 to 6 eV, HSE06 missed 14 measured band gaps by 0.4 eV on average, nearly always too narrow, and 28 edges of absorption by as much, either way."]}, "run_times": {"this_property": ["HSE06 single point with band energies (34 atoms, 16 k-points, bands at 4 k-points): 87 s on 16 vCPUs (Intel Xeon).", "r²SCAN single point with independent-particle optics (34 atoms, 32 k-points, 238 bands, k·p interpolation between the k-points): 3.7 min on 4 vCPUs (Intel Xeon).", "r²SCAN single point with independent-particle optics (34 atoms, 32 k-points, 1 k-point for the optics, 81 empty bands): 80 s on 4 vCPUs (Intel Xeon).", "Together these used 43 vCPU-minutes."]}}